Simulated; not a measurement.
{"formula": "LuNi7O12", "space_group": "Im-3", "property": "plasma frequency and Fermi velocity", "method": {"name": "r²SCAN+U (U = 2.4 eV on Ni)", "program": "The DFT code and BoltzTraP2 26.3.1", "known_error": "In our tests on 28 metals, its plasma frequencies missed the measured ones by 13% in the median and were mostly too high, most of all in the magnets Fe and FeSn, at 1.7 and 2.6 times the measured."}, "notes": ["BoltzTraP2 interpolated the bands from 433 irreducible k-points. The sums over the Fermi surface are at 300 K, without spin–orbit coupling. The plasma frequency is Drude's, unscreened. All electrons are taken to have one mean free path λ, which isn't calculated. Correlations that make electrons heavier are left out.", "These figures depend on the U, and this method can leave a real Mott insulator metallic.", "These are the figures of the magnetic order that is given, and can change much with that order.", "The remaining notes are on the crystal's structure and ground state.", "r²SCAN+U can choose the wrong magnetic order, or give one to a crystal that really has none."], "caution": "The crystal's structure or ground state is in some doubt; see the notes after the results.", "structure": {"cell": {"a": 7.174}, "sites": [["Lu", "2a", 0, 0, 0], ["Ni", "6b", 0, 0.5, 0.5], ["Ni", "8c", 0.25, 0.25, 0.25], ["O", "24g", 0, 0.1735, 0.3056]], "relaxed_in": "r²SCAN+U (U = 2.4 eV on Ni)", "starting_structure": "a calculated one from the Open Quantum Materials Database"}, "values": {"plasma_frequency_eV": 2.61, "rms_fermi_velocity_1e5_m_per_s": 3.93, "resistivity_times_mean_free_path_1e-16_ohm_m2": 31.1, "spin_polarisation_of_current_percent": 100}, "ground_state": {"method": "r²SCAN+U", "program": "dft", "energy_above_hull_meV_per_atom": 90, "magnetic_order": "ferromagnetic"}, "notes_on_the_results": {"notes": ["The mean plasma frequency is 2.61 eV for the majority spin and 0.00 eV for the minority spin, which add in squares. In these sums the two spins have 0.16 and 0.00 states per eV and atom. With one relaxation time, the current's spin polarisation is 100%, in favour of the majority spin.", "The remaining notes are on the crystal's structure and ground state.", "The Ni ions lie on a symmetry axis and, by a rough count from the net moment, may have their d level partly filled, and no run started from a Jahn–Teller distortion that alternates from ion to ion. So r²SCAN+U could have missed a gap that needs such a distortion, or an order of the orbitals or charges.", "The crystal comes out as a metal with its U, which suits insulators: a U favours moments, and an order of charges or orbitals that would open a gap can be missed."]}, "run_times": {"this_property": ["r²SCAN+U single point with band energies, 8 runs (20 atoms, 8×8×8 k-mesh, spin-polarised): from 18 s (bands at 35 k-points) to 63 s (bands at 320 k-points) on 16 vCPUs (AMD EPYC), summing to 5.0 min.", "BoltzTraP2, band interpolation and Boltzmann transport, 4 runs (20 atoms, 8 bands): from 3 s (35 irreducible k-points) to 6 s (433 irreducible k-points) on 4 vCPUs (AMD EPYC), summing to 17 s.", "Together these used 82 vCPU-minutes."]}}